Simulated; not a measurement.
{"material": "amorphous B₅₀Si₅₀ oxide", "nominal_atomic_percent": {"B": 18.18, "O": 63.64, "Si": 18.18}, "how_its_cells_were_made": "The learned potential PET-MAD-S 1.6 cooled 6 melts of about 99 atoms (starting temperature 4300 to 4500 K) at 120 K/ps, with its pressure corrected to DFT's, to 45% of their starting temperature, and then to 300 K in a few ps. VASP, in r²SCAN+rVV10 without spin, then relaxed each glass's atoms and volume at 0 K. Springs kept the hot anions from pairing. So fast a quench leaves more disorder than a real glass has, and the composition may really crystallise or unmix.", "caution": "Some of these results are doubtful; see the notes after them.", "cell": "Number 3 of 6. One cell's values scatter about the glass's.", "atoms_in_the_cell": {"B": 18, "O": 63, "Si": 18}, "structure": {"method": "A learned potential's quench, last relaxed in r²SCAN+rVV10 by our DFT code.", "cubic_cell_side_angstrom": 11.01, "positions_angstrom": {"B": [[7.87, 3.97, 0.06], [9.27, 8.13, 4.74], [6.84, 5.7, 9.49], [2.69, 5.43, 9.05], [4.5, 0.85, 3.14], [2.45, 6.29, 0.32], [5.04, 2.53, 9.44], [2.44, 0.96, 7.68], [7.51, 7.77, 0.83], [0.36, 6.05, 1.89], [3.29, 3.26, 7.97], [5.63, 4.93, 2.73], [9.16, 2.86, 7.68], [9.2, 5.92, 0.14], [5.24, 2.92, 4.26], [0.95, 2.35, 10.45], [6.78, 1.84, 10.79], [2.33, 5.93, 5.58]], "O": [[4.72, 10.51, 3.26], [7.74, 2.62, 0.35], [8.91, 9.41, 4.45], [1.32, 1.84, 9.41], [0.57, 2.82, 0.59], [7.8, 5.92, 8.53], [6.81, 5.49, 3.14], [10.2, 5.97, 7.32], [2.49, 4.34, 8.23], [4.8, 1.63, 4.2], [4.22, 7.96, 2.67], [10.93, 9.11, 2.16], [9.95, 1.77, 7.67], [4.0, 1.36, 1.97], [10.64, 10.62, 9.04], [4.4, 8.86, 9.25], [8.05, 6.75, 0.11], [6.89, 4.59, 10.32], [1.84, 4.8, 4.96], [6.13, 0.88, 0.52], [0.22, 10.69, 4.23], [5.14, 3.74, 3.18], [0.14, 5.27, 2.97], [10.57, 3.41, 4.78], [1.28, 0.44, 7.15], [7.48, 5.32, 5.71], [5.15, 7.62, 7.15], [2.18, 5.4, 10.32], [4.17, 2.22, 10.48], [2.81, 2.21, 7.26], [8.43, 8.67, 1.36], [3.28, 6.54, 8.56], [0.95, 0.56, 1.88], [1.58, 6.33, 1.39], [10.0, 10.45, 6.57], [10.22, 6.7, 1.33], [4.6, 3.28, 8.41], [4.91, 5.58, 1.78], [3.76, 10.67, 10.97], [9.11, 1.06, 4.74], [9.97, 2.2, 2.55], [1.43, 2.97, 3.04], [5.72, 6.49, 9.49], [0.23, 8.22, 8.06], [8.11, 3.0, 6.82], [8.58, 7.11, 4.15], [1.86, 9.34, 9.77], [3.56, 7.1, 0.31], [9.99, 5.96, 9.98], [10.49, 8.63, 10.61], [5.8, 3.31, 5.45], [6.34, 2.11, 9.51], [3.3, 0.14, 8.4], [2.29, 9.62, 3.1], [8.92, 4.62, 0.62], [3.87, 8.79, 5.08], [8.04, 3.28, 4.17], [6.16, 7.89, 0.99], [1.53, 6.77, 6.28], [10.35, 7.88, 5.53], [3.67, 6.18, 5.44], [6.0, 7.31, 4.78], [9.45, 3.82, 8.6]], "Si": [[4.65, 7.48, 5.64], [10.0, 8.36, 1.09], [4.66, 7.38, 8.66], [4.77, 7.15, 1.4], [9.8, 10.65, 5.0], [4.5, 0.99, 0.48], [7.36, 3.72, 5.6], [7.22, 6.32, 4.46], [9.36, 5.44, 8.59], [3.79, 9.24, 3.53], [0.86, 10.24, 2.83], [3.31, 10.01, 9.55], [10.76, 0.39, 7.64], [0.07, 7.22, 6.81], [9.42, 2.48, 4.06], [0.49, 2.09, 2.06], [0.78, 4.14, 3.98], [0.31, 9.19, 9.35]]}}, "density": {"method": "The volume that VASP's r²SCAN+rVV10 gave after the learned potential's quench.", "known_error": "It was 4% from the measured density (root mean square) in 45 oxide glasses and dense films.", "g_per_cm3": 2.12}, "thermal_conductivity": {"method": "Calculated by the harmonic theory of Allen and Feldman, in r²SCAN+rVV10 without spin, by our plane-wave PAW DFT code. That relaxed the cell's atoms again at its volume, to 0.003 eV/Å, and found its force constants by perturbation theory, at 500 eV and Γ. They were interpolated to 4×4×4 wavevectors, with the long-ranged forces of the Born charges. A mode's diffusivity sums its couplings to the others by the heat flux, and we gave that sum's delta function a Gaussian's standard deviation of 1.8 meV, which is four spacings of the lower half of the modes. The modes have Bose–Einstein statistics, and the structure is frozen at every temperature. Anharmonicity, the long free paths of sound waves, any electrons' heat and a film's interfaces are left out.", "known_error": "It usually reads low, and it failed its check on films. For about 55 bulk oxide glasses at room temperature, it gave a median 0.8 of the measured value, and 0.65 to 1.1 for eight in ten. About a quarter of those were measured as diffusivities, which we multiplied by our own heat capacities. For 19 oxide and nitride films the median was 0.8 too, but that range was 0.5 to 1.6, and it predicted the changes between one laboratory's films no better than assuming none. In–Zn and In–Ga–Zn oxides read 0.45 to 0.75, and no oxide of Hf or Zr could be checked. Other temperatures are nearly unchecked, and the cold values can be much lower still, as Si₃N₄'s was at 100 K.", "at_300_k_w_per_m_k": 0.789, "along_x_y_and_z_at_300_k_w_per_m_k": [0.772, 0.939, 0.657], "by_temperature_w_per_m_k": {"100 K": 0.388, "150 K": 0.534, "200 K": 0.642, "250 K": 0.725, "300 K": 0.789, "400 K": 0.883, "500 K": 0.946, "600 K": 0.99}}, "dielectric_response": {"method": "Perturbation theory in r²SCAN+rVV10 by our DFT code, on a shifted 2×2×2 mesh, with the ions' part from the harmonic modes at Γ. One soft mode can dominate that part in a cell.", "known_error": "These weren't themselves checked against measurements. In 356 oxide cells both constants were a median 2% above those of a method in VASP, whose static constant erred by about 25% against measured oxides. That one was 1.6 to 1.8 times too high for five of nine films with much La or Zr, and only 0.4 to 0.6 of the four highest measured constants, those of Nb₂O₅, SrTa₂O₆, LaLuO₃ and a bismuth borate.", "electronic_dielectric_constant": 2.18, "static_dielectric_constant": 3.89, "mean_born_charges_e": {"B": 2.23, "O": -1.57, "Si": 3.27}}, "notes_on_the_results": {"caution": ["In this cell, as last relaxed in r²SCAN+rVV10 by our DFT code, boron has only two neighbours within 2 Å at 1 of 18 sites. The learned potential's fast quench often leaves such atoms, which a real glass needn't have. In r²SCAN+rVV10, cells with them typically have a harmonic mode at 1,800 to 2,100 cm⁻¹, which cells without them lack."]}, "run_times": ["r²SCAN+rVV10 relaxation, perturbation theory with a field and Allen–Feldman sums in our DFT code (99 atoms): 383 s on 16 vCPUs (AMD EPYC)."]}